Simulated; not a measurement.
{"formula": "CaCuGe2O6", "space_group": "C2/c", "property": "magnetic ground state among collinear orders", "method": {"name": "r²SCAN+U (U = 3 eV on Cu)", "program": "dft", "known_error": "It can choose the wrong order, or give one to a crystal that really has none, and on three antiferromagnets of divalent Cu in our tests, r²SCAN with a U made the strongest coupling 1.3 to 1.9 times the measured one. Its competing phases and elements may have used one too. Put on one zero, their energies agreed within 0.13 meV per atom in nine of ten, but about one magnetic run in fifty ended in another state."}, "notes": ["The moments are spins alone, and a site's is that within a sphere whose radius is about 0.4 of its atom's shortest bond.", "A label such as O1 counts that element's sites, in the structure's order.", "A real form can lie above another if it is made at high pressure or temperature. DFT can also misrank two forms, as r²SCAN puts rutile above anatase, and hcp Co above bcc.", "In our tests on ten oxides and oxychlorides of divalent Cu, the gap in r²SCAN with a U missed measured ones by 0.4 eV on average, and was from 1.0 too narrow to 0.4 too wide."], "caution": "Some of these results are doubtful; see the notes after them.", "structure": {"cell": {"a": 10.274, "b": 9.067, "c": 5.376, "beta": 107.42}, "sites": [["Ca", "4e", 0, 0.1969, 0.25], ["Cu", "4e", 0, 0.5948, 0.25], ["Ge", "8f", 0.2178, 0.0988, 0.7871], ["O", "8f", 0.1053, 0.4054, 0.118], ["O", "8f", 0.142, 0.2621, 0.662], ["O", "8f", 0.1428, 0.0281, 0.0222]], "relaxed_in": "r²SCAN+U (U = 3 eV on Cu)", "starting_structure": "a measured one from the Crystallography Open Database"}, "values": {"magnetic_order": "antiferromagnetic", "kind_of_order_is_decided_in_this_method": true, "net_moment_μB_per_formula_unit": 0.0, "site_moments_μB": {"Cu": [0.76, -0.76], "O1": [0.04, -0.04]}, "list_of_orders": [{"order": "the ground state's order (spins opposed in all of the Cu–Cu pairs at 3.19 Å, all at 5.77 Å and none at 6.85 Å)", "energy_meV_per_magnetic_atom": -4.1}, {"order": "spins opposed in half of the Cu–Cu pairs at 3.19 Å, all at 5.77 Å and half at 6.85 Å", "energy_meV_per_magnetic_atom": -3.2}, {"order": "spins opposed in all of the Cu–Cu pairs at 3.19 Å, half at 5.77 Å and half at 6.85 Å", "energy_meV_per_magnetic_atom": -2.8}, {"order": "spins opposed in none of the Cu–Cu pairs at 3.19 Å, all at 5.77 Å and all at 6.85 Å", "energy_meV_per_magnetic_atom": -2.5}, {"order": "parallel spins", "energy_meV_per_magnetic_atom": 0}]}, "ground_state": {"method": "r²SCAN+U", "program": "dft", "energy_above_hull_meV_per_atom": 34}, "notes_on_the_results": {"notes": ["By their coarse meshes of k-points, the list's energies can be several meV off.", "Another structure of this formula, a measured one (COD 2100248) in space group P2_1/c, lies 8 meV per atom below the crystal.", "Spins are opposed in all of the Cu–Cu pairs at 3.19 Å. The spins form alternating (001) layers, 2.6 Å apart.", "This is the lowest state found from 11 collinear starts. The list's distances and energies, per Cu, are from rougher runs with fewer k-points, on the structure relaxed from parallel spins. With the full k-points, and relaxed only where that promised a gain, this state lies 4.1 meV per Cu below parallel spins. Relaxing this order promised next to no gain, so its structure is the one to which the parallel start relaxed. The list leaves out further states, from −1.9 up.", "The electrons with a U may settle in several states, and this is the lowest that a search found in this cell."]}}